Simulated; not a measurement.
{"formula": "Cs2Rb2P2O7", "space_group": "C2/m", "property": "band gap", "method": {"name": "HSE06, without phonons or spin–orbit coupling, but for the values that name the coupling", "program": "dft"}, "structure": {"cell": {"a": 10.681, "b": 6.387, "c": 7.491, "beta": 105.29}, "sites": [["Cs", "4i", 0.3195, 0, 0.2929], ["Rb", "2a", 0, 0, 0], ["Rb", "2c", 0, 0, 0.5], ["P", "4i", 0.3831, 0, 0.8066], ["O", "2b", 0, 0.5, 0], ["O", "4i", 0.2546, 0, 0.8569], ["O", "8j", 0.0929, 0.3016, 0.2932]], "relaxed_in": "r²SCAN", "starting_structure": "a calculated one from the Open Quantum Materials Database"}, "values": {"band_gap_eV": 6.32, "gap_type": "direct", "valence_top_at": "Γ", "conduction_bottom_at": "Γ", "least_direct_gap_eV": 6.32, "band_gap_with_spin_orbit_eV": 6.32}, "ground_state": {"method": "r²SCAN", "program": "dft", "energy_above_hull_meV_per_atom": 1, "band_gap_eV": 5.32, "magnetic_order": "none"}, "notes_on_the_results": {"notes": ["Spin–orbit coupling doesn't change the gap in r²SCAN on this structure, and so is taken not to change HSE06's."], "on_the_method": {"known_error": "In our tests on 19 crystals other than halides to which it gave over 6 eV, HSE06 missed the measured gap, mostly an edge of absorption, by 0.65 eV on average, and was usually too narrow."}}, "run_times": {"this_property": ["HSE06 single point with band energies (13 atoms, 3×3×3 k-mesh, bands at 5 k-points): 13 s on 16 vCPUs (AMD EPYC).", "r²SCAN+SOC single point with band energies (13 atoms, 36 k-points, with a search for the band edges over many further k-points): 11 s on 16 vCPUs (AMD EPYC).", "Together these used 6.4 vCPU-minutes.", "Of these, the runs added for a study of the band edges with spin–orbit coupling (methods run: r²SCAN+SOC) used 2.9 vCPU-minutes.", "A calculation may also rest on runs that weren't added for it."]}}